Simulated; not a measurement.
{"formula": "BaSrIn4", "space_group": "P-6m2", "property": "relaxed structure and formation energy", "method": {"name": "r²SCAN", "program": "dft", "known_error": "On alloys and other crystals with few anions or none in our tests, it missed measured formation enthalpies by 0.05 eV per atom and volumes by 1.5% on average. Its competing phases and elements may have used any of our builds. Put on one zero, their energies agreed within 0.13 meV per atom in nine of ten, but about one magnetic run in fifty ended in another state."}, "notes": ["A learned potential took the relaxation's first steps, and DFT finished it. No distortion of lower symmetry was looked for, except any that an order of spins or orbitals brings, so the crystal may be unstable against one.", "The hull is built from a list of measured and predicted phases of these elements, in the same method. Most of those were relaxed by a learned potential and then loosely by DFT, which in a few left the potential's cell as it was.", "The states at the Fermi level are averaged over about 0.1 eV.", "A label such as In1 counts that element's sites, in the structure's order.", "The formation energy is relative to bcc Ba, fcc Sr (ferromagnetic in r²SCAN, unlike the real metal; the moments lower that metal by about 8 meV per Sr atom) and tetragonal In.", "Our list of phases has no other structure of this formula, so none was compared."], "structure": {"cell": {"a": 5.115, "c": 8.347}, "sites": [["Ba", "1a", 0, 0, 0], ["Sr", "1b", 0, 0, 0.5], ["In", "2h", "1/3", "2/3", 0.2146], ["In", "2i", "2/3", "1/3", 0.3047]], "relaxed_in": "r²SCAN", "before_relaxation": {"source": "a calculated one from the Open Quantum Materials Database", "space_group": "P-6m2", "cell": {"a": 5.163, "c": 8.276}, "sites": [["Ba", "1a", 0, 0, 0], ["Sr", "1b", 0, 0, 0.5], ["In", "2h", "1/3", "2/3", 0.2125], ["In", "2i", "2/3", "1/3", 0.3021]]}}, "values": {"formation_energy_eV_per_atom": -0.629, "energy_above_hull_meV_per_atom": 9, "cohesive_energy_eV_per_atom": 2.87, "band_gap_eV": 0.0, "states_at_fermi_level_per_eV_per_atom": 0.07, "unenhanced_sommerfeld_coefficient_mJ_per_K2_per_mol_of_atoms": 0.16, "density_g_per_cm3": 6.01, "volume_Å3_per_atom": 31.52, "magnetic_order": "none", "dimensions_of_bonding": 3, "is_polar": false, "nearest_neighbours_Å": {"In–In": 3.05, "Sr–In": 3.37, "Ba–In": 3.45}, "neighbours": {"Ba": "12 In (6 at 3.45 and 6 at 3.90 Å) and 2 Sr at 4.17 Å", "Sr": "12 In (6 at 3.37 and 6 at 3.79 Å) and 2 Ba at 4.17 Å", "In1": "4 In (3 at 3.05 and 1 at 3.58 Å), 3 Ba at 3.45 Å and 3 Sr at 3.79 Å", "In2": "4 In (3 at 3.05 and 1 at 3.26 Å), 3 Sr at 3.37 Å and 3 Ba at 3.90 Å"}, "lowest_mixture_of_other_formulas": [{"formula": "BaIn2", "space_group": "Imma", "share_of_atoms": 0.5, "formation_energy_eV_per_atom": -0.655, "structure_is_from": "the Materials Project"}, {"formula": "SrIn2", "space_group": "P6_3/mmc", "share_of_atoms": 0.5, "formation_energy_eV_per_atom": -0.621, "structure_is_from": "the Materials Project"}], "energy_above_that_mixture_meV_per_atom": 9}, "notes_on_the_results": {"notes": ["The relaxed crystal is itself among the listed phases, one from OQMD.", "No moments survive from a start with parallel spins.", "It has no gap, as the valence and conduction bands overlap, by at least 0.50 eV."]}, "run_times": {"relaxation_and_ground_state": ["The learned potential PET-MAD, first guess at the structure, which DFT may not use (6 atoms): 11 s on 4 vCPUs (AMD EPYC).", "r²SCAN single point, 4 runs (6 atoms): from 8 s (75 k-points, spin-polarised) to 16 s (600 k-points) on 4 vCPUs (AMD EPYC), summing to 46 s.", "r²SCAN relaxation (6 atoms, 320 k-points, 6 steps): 24 s on 4 vCPUs (AMD EPYC).", "r²SCAN single point with band energies, 3 runs (6 atoms, 320 k-points): from 10 s (bands at 12 k-points) to 20 s (bands at 125 k-points) on 4 vCPUs (AMD EPYC), summing to 41 s.", "r²SCAN single point with band energies (6 atoms, 320 k-points, bands at 317 k-points): 11 s on 16 vCPUs (AMD EPYC).", "Together these used 11 vCPU-minutes."]}}